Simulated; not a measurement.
{"formula": "CdFe2Br8", "space_group": "C2/m", "property": "electric field gradients and quadrupole couplings", "method": {"name": "r²SCAN+U+rVV10 (U = 2.5 eV on Fe)", "program": "dft", "known_error": "In our tests on 74 crystals, none a known magnet or with a U, 83 quadrupole couplings lay typically 10% from the measured ones, but small ones can be far off, and in four salts with nearly degenerate d orbitals Fe's Mössbauer splittings were mostly 1.6 to 3 times too large."}, "notes": ["The gradients are for atoms at rest. Vzz is the tensor's principal value of largest size. A coupling is the size of eQVzz/h, for the isotope's tabulated quadrupole moment Q (Stone, IAEA, INDC(NDS)-0833, 2021). A site's number counts its element's sites in the structure's order.", "The gradients are those of the magnetic state, whose order, uneven filling of the orbitals or slight distortion can give a site a gradient or an asymmetry that the structure's symmetry forbids. Where it makes a site's atoms differ, the largest is given. An NQR line leaves out the hyperfine field of that order, which would split it.", "The remaining notes are on the crystal's structure and ground state.", "In our tests on five chlorides and bromides, the gap in r²SCAN with a U was up to 1.5 eV too narrow.", "r²SCAN+U+rVV10 can choose the wrong magnetic order, or give one to a crystal that really has none."], "caution": "The crystal's structure or ground state is in some doubt; see the notes after the results.", "structure": {"cell": {"a": 13.583, "b": 7.858, "c": 6.408, "beta": 93.58}, "sites": [["Cd", "2a", 0, 0, 0], ["Fe", "4i", 0.1763, 0, 0.6249], ["Br", "4i", 0.1754, 0, 0.2548], ["Br", "4i", 0.3388, 0, 0.7476], ["Br", "8j", 0.0872, 0.2377, 0.7512]], "relaxed_in": "r²SCAN+U+rVV10 (U = 2.5 eV on Fe)", "starting_structure": "a calculated one from the Open Quantum Materials Database"}, "values": {"sites": {"Cd": {"Vzz_1e21_V_per_m2": 2.19, "asymmetry": 0.79}, "Fe": {"Vzz_1e21_V_per_m2": -4.07, "asymmetry": 0.53}, "Br1": {"Vzz_1e21_V_per_m2": 23.2, "asymmetry": 0.57, "Vzz_axis": "at 16° to its shortest bond (to Fe)", "isotope": "79Br", "quadrupole_coupling_size_MHz": 173, "highest_NQR_line_MHz": 91.1}, "Br2": {"Vzz_1e21_V_per_m2": 21.0, "asymmetry": 0.01, "Vzz_axis": "towards a neighbouring Fe", "isotope": "79Br", "quadrupole_coupling_size_MHz": 157, "highest_NQR_line_MHz": 78.5}, "Br3": {"Vzz_1e21_V_per_m2": -21.3, "asymmetry": 0.57, "Vzz_axis": "at 90° to its shortest bond (to Fe)", "isotope": "79Br", "quadrupole_coupling_size_MHz": 159, "highest_NQR_line_MHz": 83.7}}}, "ground_state": {"method": "r²SCAN+U+rVV10", "program": "dft", "energy_above_hull_meV_per_atom": 52, "magnetic_order": "antiferromagnetic"}, "notes_on_the_results": {"notes": ["By Löwdin's projections, Br1's p orbital along the axis of Vzz holds 1.72 electrons, and the two across it 1.89 each on average; Br2's p orbital along the axis of Vzz holds 1.70 electrons, and the two across it 1.88 each on average; Br3's p orbital along the axis of Vzz holds 1.93 electrons, and the two across it 1.78 each on average. These counts move charge from anions to cations, so they compare only between sites with like neighbours, and to about 0.03 electron. In our tests an imbalance of under 0.2 electron followed the gradient poorly.", "The remaining notes are on the crystal's structure and ground state.", "The crystal's relaxation moved far from the starting structure."]}, "run_times": {"this_property": ["r²SCAN+U+rVV10 single point with electric field gradients (22 atoms, 60 k-points, spin-polarised): 26 s on 16 vCPUs (AMD EPYC).", "r²SCAN+U+rVV10 single point (22 atoms, 60 k-points, spin-polarised): 81 s on 16 vCPUs (Intel Xeon).", "Together these used 29 vCPU-minutes."]}}